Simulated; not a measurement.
{"formula": "TiPdSn", "space_group": "P6_3/mmc", "property": "band gap", "method": {"name": "HSE06, without phonons or spin–orbit coupling", "program": "dft", "known_error": "In our tests HSE06 closed several narrow gaps, of up to 0.3 eV, and an optical one of 0.75 eV. A zero can also be false where the real crystal has a lower symmetry."}, "notes": ["The remaining notes are on the crystal's structure and ground state.", "A non-collinear magnetic order, of which none was calculated, may be lower.", "r²SCAN can give a metal moments that are too large, or that the real one lacks, and can choose the wrong order."], "caution": "The crystal's structure or ground state is in some doubt; see the notes after the results.", "values": {"band_gap_eV": 0.0}, "structure": {"cell": {"a": 4.572, "c": 5.87}, "sites": [["Ti", "2a", 0, 0, 0], ["Pd", "2c", "1/3", "2/3", 0.25], ["Sn", "2d", "1/3", "2/3", 0.75]], "relaxed_in": "r²SCAN", "starting_structure": "a calculated one from the Alexandria database"}, "ground_state": {"method": "r²SCAN", "program": "dft", "energy_above_hull_meV_per_atom": 92, "band_gap_eV": 0.0, "band_gap_with_spin_orbit_eV": 0.0, "magnetic_order": "antiferromagnetic"}, "notes_on_the_results": {"notes": ["The remaining notes are on the crystal's structure and ground state.", "The crystal lies 92 meV per atom above another structure of this formula, one from the Materials Project in space group F-43m.", "In its magnetic order, a distortion strains the crystal by up to 0.6% and shifts atoms by up to 0.01 Å, which is averaged out in the structure that is given."]}, "run_times": {"this_property": ["HSE06 single point with band energies (12 atoms, 90 k-points, bands at 7 k-points, spin-polarised): 2.3 min on 16 vCPUs (Intel Xeon).", "HSE06 single point (12 atoms, 90 k-points, spin-polarised): 52 s on 16 vCPUs (Intel Xeon).", "Together these used 50 vCPU-minutes."]}}